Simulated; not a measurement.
{"formula": "Sr2AgAl3", "space_group": "Cm", "property": "optical response and colour of a metal", "method": {"name": "r²SCAN", "program": "dft", "known_error": "In our tests on 21 metals, its reflectance near 633 nm missed the measured one by 4 percentage points in the median, but by 19 to 28 in copper, TiN and AuAl₂, and in an earlier test by 38 in VN."}, "notes": ["The spectrum is that of independent particles, without local fields or spin–orbit coupling. The free electrons' damping isn't calculated, but taken as 0.1 eV. The transitions between bands are smeared by 0.1 eV, and their lifetimes, which would smooth peaks and dips, are left out.", "A reflectance is a flat surface's at normal incidence, and the colour is that of its mirror reflection in daylight. They and ε are means over polarisations. The film is free-standing and has that mean ε, and the sunlight is AM1.5G. The sphere is far smaller than the wavelength, and a value for a range is a mean over photon energy. The dip is the lowest clear local minimum from 390 to 750 nm, and its place is only rough.", "The lowest plasmon is taken as the first energy at which ε₁ rises through zero with an ε₂ under 2, or under 5 if that zero is sharp. The strongest peak of energy loss can lie far higher. Over 8 eV ε₁ often grazes zero, so the plasmon can be many eV wide, and another zero could have counted. Its energy hasn't been tested against measurement."], "values": {"unscreened_plasma_energy_of_free_electrons_eV": 3.51, "least_unscreened_plasma_energy_over_polarisations_eV": 2.56, "polarisation_of_plasmon_and_onset": "in the direction in which the crystal conducts best", "lowest_plasmon_eV": 11.7, "interband_onset_eV": null, "reflectance_percent": {"450 nm": 56, "550 nm": 58, "633 nm": 56, "650 nm": 54}, "permittivity_at_633_nm": {"ε1": 0.38, "ε2": 23}, "dip_in_reflectance": {"wavelength_nm": 690, "reflectance_percent": 52}, "interband_ε2": {"0.5 eV": 35, "0.75 eV": 30, "1 eV": 24, "1.25 eV": 22, "1.5 eV": 29, "2 eV": 23, "3 eV": 11, "5 eV": 4.0}, "colour_CIELAB": {"L*": 80, "a*": 0, "b*": 2, "C*": 2}, "sunlight_absorbed_by_an_opaque_piece_percent": 42, "daylight_through_a_10_nm_film_percent": 23, "width_of_hyperbolic_range_eV": 0.0, "absorption_of_a_small_sphere_in_water_um2_per_um3": {"400 to 700 nm": 17, "700 to 1350 nm": 5.5}, "mean_interband_ε2_from_800_to_2500_nm": 27}, "structure": {"cell": {"a": 11.195, "b": 4.707, "c": 7.885, "beta": 133.1}, "sites": [["Sr", "2a", 0, 0, 0], ["Sr", "2a", 0.1029, 0, 0.6103], ["Ag", "2a", 0.3862, 0, 0.5809], ["Al", "2a", 0.3914, 0, 0.2064], ["Al", "2a", 0.7143, 0, 0.3995], ["Al", "2a", 0.7179, 0, 0.0405]], "relaxed_in": "r²SCAN", "starting_structure": "a calculated one from the Alexandria database"}, "ground_state": {"method": "r²SCAN", "program": "dft", "energy_above_hull_meV_per_atom": 20, "magnetic_order": "none"}, "notes_on_the_results": {"notes": ["The free electrons' plasma energy is 3.51 eV (4.2 along b, 3.6 at 19° from a and 2.6 at 24° from c). The plasmon is given for light polarised in the direction in which the crystal conducts best. With the transitions between bands, the lowest plasmon lies at 11.70 eV, where that polarisation's ε₁ rises through zero and ε₂, with the free electrons' part, is 0.42.", "Up to 8 eV, the mean ε₂ of the transitions between bands has a local peak of 29 at 1.5 eV. For light polarised in the direction in which the crystal conducts best, the ε₂ of the transitions between bands is already over 1 at 0.3 eV, the lowest energy that is looked at, so no onset is given. A clear window, in which it stays under 1 just above the plasmon, is looked for only where the plasmon lies under 5 eV.", "At 633 nm, by axis, ε is −2.7 + 18i along b, −2.6 + 25i at 7° from c and 6.4 + 27i nearly perpendicular to the bc plane. Depending on the polarisation, the reflectance runs from 55 to 58%, a contrast of 3 points.", "The absorption of a small sphere of it in water has no strong, clear peak between 0.5 and 5 eV, but rises to 127 μm² per μm³ by 5 eV. The sphere's plasmon needs ε₁ near −3.5 and a small ε₂.", "From 0.46 eV to 2.06 eV, ε₁ is negative for one polarisation and positive for another. But to count as hyperbolic it has to be larger in size than ε₂ in both, and no such range is 0.05 eV wide. Within that stretch it comes nearest at 0.92 eV, where ε is −12 + 33i along b and 11 + 20i at 6° from c."]}, "run_times": {"this_property": ["r²SCAN single point with independent-particle optics (6 atoms, 384 k-points, 53 empty bands, k·p interpolation between the k-points): 44 min on 4 vCPUs (AMD EPYC)."]}}